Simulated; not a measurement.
{"formula": "Pd5CuGe", "space_group": "C2/c", "property": "Bader charges", "method": {"name": "r²SCAN, with Bader's analysis of the density", "program": "our DFT code", "known_error": "In our tests on over 100 crystals, our DFT code's and VASP's mean charges of an element differed by 0.01 e in the median, and by about 0.3 e at most, in perchlorates, where our DFT code's match a calculation with all the electrons."}, "notes": ["Sites are numbered by element in the order of the structure's list, and are given only where an element's atoms differ by 0.05 e or more.", "A Bader charge is not an oxidation state: in a salt it's usually smaller, and in an alloy it also counts how the atoms share the space.", "Our own script averages the atoms' charges, and gives any maximum of the density on a bond between two like atoms of a non-metal or metalloid to those atoms.", "Electrons between the atoms, as in an electride, count as an atom's unless the density has a maximum there."], "structure": {"cell": {"a": 6.866, "b": 13.151, "c": 4.8, "beta": 107.31}, "sites": [["Pd", "4e", 0, 0.2004, 0.25], ["Pd", "8f", 0.1591, 0.4376, 0.5952], ["Pd", "8f", 0.2223, 0.1447, 0.8402], ["Cu", "4a", 0, 0, 0], ["Ge", "4e", 0, 0.7091, 0.25]], "relaxed_in": "r²SCAN", "starting_structure": "a calculated one from the Alexandria database"}, "values": {"mean_charges_e": {"Pd": -0.16, "Cu": 0.2, "Ge": 0.62}, "charges_of_unlike_sites_e": {"Pd1": -0.08, "Pd2": -0.16, "Pd3": -0.2}, "mean_basin_volumes_Å3": {"Pd": 16.1, "Cu": 11.0, "Ge": 12.0}}, "ground_state": {"method": "r²SCAN", "program": "our DFT code", "energy_above_hull_meV_per_atom": 33, "magnetic_order": "none"}, "run_times": {"this_property": ["Our DFT code, r²SCAN single point with Bader charges (14 atoms, 432 k-points): 38 s on 16 vCPUs (Intel Xeon)."]}}